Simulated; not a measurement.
{"subject": "A step of wet etching: the Si–C bond of Si(OH)₃–C₆H₅, attacked in water by HF, with 3 further water molecules", "context": "The cluster is a free molecule that stands for one site of a low-k film, as made or after a plasma, with no lattice to hold it. The etchant is met in dilute HF. Clusters and etchants are crossed systematically, so this needn't be a workable etch, and one step's rate isn't a film's etch rate.", "cluster_smiles": "O[Si:1](O)(O)[c:2]1ccccc1", "etchant_smiles": "[FH:3]", "numbered_atoms": "1 is the centre, 2 leaves it, and 3 or an atom like it attacks. Protons on N, O, S and halogens are free to move, so the names are of the starting forms.", "total_charge": 0, "method": {"search": "A learned potential (OrbMol-v2), with a correction for the solvent that we fitted to DFT, searched at random for the complexes, intermediates and saddles, with protons passing directly or by way of the other molecules. It kept only paths on which the named etchant breaks the named bond, though a water may bind the centre too, and which leave the cluster's other bonds whole. So an attack by another of the molecules, on another bond or on a capping group may be faster. Most of that search ran on a quicker network that we taught to copy the potential, which then refined the lowest. All structures are closed shells, so no path by way of radicals, or of the solid's own electrons and holes, was searched.", "structures_and_vibrations": "B3LYP-D4 in PySCF, in a C-PCM continuum of water with SMD's radii (but at least 2 Å for metals), then converged the lowest candidates, followed each saddle downhill to both its ends by relaxations in short steps, and gave the vibrations, by differences of its forces. Its basis is def2-SVP on H to F, and def2-TZVP on heavier atoms without the main groups' f functions, with diffuse functions on N, chalcogens and halogens. Every structure, vibration and energy here is from DFT or beyond. ", "energies": "Final energies are single points by PySCF, in the def2-TZVPD basis with density fitting, in SMD's continuum of water at 25 °C, with SMD18's radii for Br and I and at least 2 Å for each metal. Elements past Kr have def2's scalar-relativistic core potentials, and there is no other relativity, no spin–orbit coupling and no counterpoise correction. The second continuum is C-PCM, with 1.2 times the van der Waals radii (1.32 Å for H, and at least 2.4 Å for metals) and no surface tensions. The values in a vacuum are on the same structures. There most ions with two or more negative charges don't bind their last electrons, which only the basis holds in. CCSD(T) is a composite estimate of its basis limit in a vacuum, with ωB97M-V's solvation energy added: Hartree–Fock in quadruple zeta, MP2's correlation extrapolated from triple and quadruple zeta (both by PySCF), and Psi4's DLPNO-CCSD(T) less its local MP2 in triple zeta, with its normal cut-offs, but for a tight one on pairs and looser ones on triples. The bases are jun-cc-pV(n+d)Z for H, B to F and Al to Cl, cc-pwCVnZ for the d block, and aug-cc-pwCVnZ less its highest diffuse shell for the heavier p block, with core potentials from Cu on. The d block's outer cores and the heavier p block's d shells are correlated, and other cores are frozen. On 14 small reactions of ours, the local approximation was 0.014 eV (0.6% of their mean size) from canonical CCSD(T) on average, and at most 0.04 eV (3%), and bound every complex a little too weakly.", "charges_and_bond_orders": "Charges, Wiberg's bond orders (both in intrinsic atomic orbitals) and frontier levels are ωB97M-V's in SMD. Atoms are numbered by their lines in that point's own structure, and angles are in degrees.", "free_energies": "A free energy adds to each method's energy the zero-point and thermal terms of a rigid rotor and harmonic oscillator, with Grimme's free-rotor entropy for soft modes, at 1 mol/L. Each state is the lowest arrangement that was found for it, with no symmetry number or entropy of conformers, so values are for one bond. Changes of conformer and of hydrogen bonds, the moves of protons away from an intermediate's centre or within the reactants' and products' complexes, and a metal's uptake of water are all taken to be fast.", "barriers_and_rates": "The barrier is the largest rise in free energy along the path, from the separate reactants, their complex, or any intermediate that is reached before that rise's top. B3LYP-D4, with estimated thermal terms, judges which minima off the path are so reached. But where such a minimum seemed deep enough to raise the barrier, and its way in lay within about 30 kJ/mol of that top, ωB97M-V at 25 °C settles it for all methods. Every method's barrier is along the path that is lowest by ωB97M-V, which needn't be its own lowest. Rates are Eyring's, with no tunnelling or recrossing. The continuum is that of pure water at 25 °C at every temperature, which is a rough stand-in for a hot or concentrated bath, and its own entropy is counted in the energy. Bringing molecules together costs a gas's entropy here, so a barrier from the separate reactants probably grows too fast with temperature, by roughly 15 kJ/mol in 100 K, and these rates give no reliable activation energy."}, "known_errors": "These calculations missed their check against measurements, in every method. On 31 measured rates of molecules in water, ωB97M-V's barriers are 13 kJ/mol (17%) off on average, which is over a hundredfold in rate. It orders 49 of 53 clearly different pairs of molecules' rates rightly, but its differences are about as far off as the measured ones are large. Against 19 etch rates of Si, Ge and their compounds, each taken as one site's barrier, it's 27 kJ/mol (30%) off, and orders only 16 of 21 clear pairs rightly, so it doesn't predict selectivities. Its 22 activation energies are 30 kJ/mol (51%) too low on average. No molecule tested an oxidation, fluoride's attack on Si, or any bond of Si or Ge but Si–O, and nothing tested HfO₂, ZrO₂, a low-k film or any III–V compound but AlN. In our own tests, three new searches in place of the one, with an earlier and less thorough way of following them up, moved 102 barriers by 4 kJ/mol (6%) on average, 13 of them by over 10, and by at most 26. Converging and vibrating the structures again in a triple-zeta basis on every atom moved 21 smaller cases' barriers by 1.2 kJ/mol (1.4%) on average, and by at most 4. The forces leave out the grid's response. Adding it, on a finer grid, moved 34 structures' free energies by 0.3 kJ/mol on average (0.4% of a typical barrier), and by at most 3.", "separate_reactants": {"about": "The zero of every level is the cluster alone at 1 mol/L, and the etchant together with its waters at 1 mol/L, each in the continuum.", "cluster": {"centre": "Si2", "centre's_charge": 1.85, "centre's_neighbours": [{"atoms": "Si2–C5", "group": "C(C)(C), which leaves", "length_ang": 1.85, "bond_order": 0.75, "charge": -0.47}, {"atoms": "Si2–O1", "group": "OH", "length_ang": 1.647, "bond_order": 0.75, "charge": -0.91, "hydrogen_bonds_accepted": 0, "angle_from_the_leaving_atom": 113}, {"atoms": "Si2–O3", "group": "OH", "length_ang": 1.644, "bond_order": 0.76, "charge": -0.91, "hydrogen_bonds_accepted": 0, "angle_from_the_leaving_atom": 106}, {"atoms": "Si2–O4", "group": "OH", "length_ang": 1.646, "bond_order": 0.75, "charge": -0.91, "hydrogen_bonds_accepted": 0, "angle_from_the_leaving_atom": 113}], "highest_filled_eV": -9.452, "lowest_empty_eV": 0.695, "imaginary_modes_counted_as_real_per_cm": ["17i"]}, "etchant_with_its_waters": {"molecules": "HF + 3 H₂O", "highest_filled_eV": -11.694}}, "mechanism": "direct: no adduct of the new group was found to lie on the path", "lowest_path_found": [{"point": "the reactants' complex", "molecules": "SiC₆H₈O₃ + HF + 3 H₂O", "free_energy_at_25_C_kJ_per_mol": {"ωB97M-V": 13.2, "PBE0-D3(BJ)": 6.6, "r²SCAN-D4": 5.5, "LC-ωPBE-D3(BJ)": 10.1, "ωB97M-V in C-PCM": 16.5}, "energy_without_thermal_terms_by_ωB97M-V_kJ_per_mol": -36.3, "centre": "Si2", "centre's_charge": 1.84, "centre's_neighbours": [{"atoms": "Si2–C5", "group": "C(C)(C), which leaves", "length_ang": 1.853, "bond_order": 0.74, "charge": -0.46}, {"atoms": "Si2–O1", "group": "OH", "length_ang": 1.648, "bond_order": 0.75, "charge": -0.91, "hydrogen_bonds_accepted": 0, "angle_from_the_leaving_atom": 114}, {"atoms": "Si2–O3", "group": "OH", "length_ang": 1.629, "bond_order": 0.79, "charge": -0.94, "hydrogen_bonds_accepted": 0, "angle_from_the_leaving_atom": 113}, {"atoms": "Si2–O4", "group": "OH", "length_ang": 1.658, "bond_order": 0.72, "charge": -0.88, "hydrogen_bonds_accepted": 1, "angle_from_the_leaving_atom": 105}]}, {"point": "saddle 1", "what": "Between the two ends of its descents, H23 moves from F11 to C5.", "unstable_mode_per_cm": "465i", "that_mode_mostly_changes": ["F11–H23", "C5–H23"], "free_energy_at_25_C_kJ_per_mol": {"ωB97M-V": 126.1, "PBE0-D3(BJ)": 115.3, "r²SCAN-D4": 101.7, "LC-ωPBE-D3(BJ)": 126.3, "ωB97M-V in C-PCM": 133.7}, "energy_without_thermal_terms_by_ωB97M-V_kJ_per_mol": 77.3, "centre": "Si2", "centre's_charge": 1.88, "centre's_neighbours": [{"atoms": "Si2–C5", "group": "CH(C)(C), which leaves", "length_ang": 1.943, "bond_order": 0.53, "charge": -0.55}, {"atoms": "Si2–O1", "group": "OH", "length_ang": 1.625, "bond_order": 0.79, "charge": -0.93, "hydrogen_bonds_accepted": 0, "angle_from_the_leaving_atom": 108}, {"atoms": "Si2–O3", "group": "OH", "length_ang": 1.623, "bond_order": 0.8, "charge": -0.93, "hydrogen_bonds_accepted": 0, "angle_from_the_leaving_atom": 109}, {"atoms": "Si2–O4", "group": "OH", "length_ang": 1.622, "bond_order": 0.8, "charge": -0.93, "hydrogen_bonds_accepted": 0, "angle_from_the_leaving_atom": 109}], "other_changing_bonds": [{"atoms": "C5–H23", "length_ang": 1.259, "bond_order": 0.52}, {"atoms": "F11–H23", "length_ang": 1.345, "bond_order": 0.25}]}, {"point": "intermediate 1", "what": "an intermediate with the bond whole", "molecules": "SiC₆H₉O₃⁺ + F⁻ + 3 H₂O", "free_energy_at_25_C_kJ_per_mol": {"ωB97M-V": 99.4, "PBE0-D3(BJ)": 95.5, "r²SCAN-D4": 84.6, "LC-ωPBE-D3(BJ)": 101.3, "ωB97M-V in C-PCM": 106.9}, "energy_without_thermal_terms_by_ωB97M-V_kJ_per_mol": 50.2, "centre": "Si2", "centre's_charge": 1.91, "centre's_neighbours": [{"atoms": "Si2–C5", "group": "CH(C)(C), which leaves", "length_ang": 2.21, "bond_order": 0.27, "charge": -0.36}, {"atoms": "Si2–O1", "group": "OH", "length_ang": 1.605, "bond_order": 0.84, "charge": -0.93, "hydrogen_bonds_accepted": 0, "angle_from_the_leaving_atom": 101}, {"atoms": "Si2–O3", "group": "OH", "length_ang": 1.603, "bond_order": 0.85, "charge": -0.91, "hydrogen_bonds_accepted": 0, "angle_from_the_leaving_atom": 107}, {"atoms": "Si2–O4", "group": "OH", "length_ang": 1.582, "bond_order": 0.93, "charge": -0.96, "hydrogen_bonds_accepted": 0, "angle_from_the_leaving_atom": 102}], "imaginary_modes_counted_as_real_per_cm": ["72i"]}, {"point": "saddle 2", "what": "Between the two ends of its descents, Si2–F11 forms and Si2–C5 breaks.", "unstable_mode_per_cm": "172i", "that_mode_mostly_changes": ["Si2–F11", "Si2–C5"], "free_energy_at_25_C_kJ_per_mol": {"ωB97M-V": 120.5, "PBE0-D3(BJ)": 124.7, "r²SCAN-D4": 109.0, "LC-ωPBE-D3(BJ)": 129.2, "ωB97M-V in C-PCM": 124.8}, "energy_without_thermal_terms_by_ωB97M-V_kJ_per_mol": 60.6, "centre": "Si2", "centre's_charge": 1.91, "centre's_neighbours": [{"atoms": "Si2–C5", "group": "CH(C)(C), which leaves", "length_ang": 2.197, "bond_order": 0.29, "charge": -0.38}, {"atoms": "Si2–O1", "group": "OH", "length_ang": 1.603, "bond_order": 0.85, "charge": -0.92, "hydrogen_bonds_accepted": 0, "angle_from_the_leaving_atom": 100}, {"atoms": "Si2–O3", "group": "OH", "length_ang": 1.604, "bond_order": 0.84, "charge": -0.92, "hydrogen_bonds_accepted": 0, "angle_from_the_leaving_atom": 100}, {"atoms": "Si2–O4", "group": "OH", "length_ang": 1.628, "bond_order": 0.79, "charge": -0.91, "hydrogen_bonds_accepted": 0, "angle_from_the_leaving_atom": 95}, {"atoms": "Si2–F11", "group": "F", "length_ang": 2.57, "bond_order": 0.12, "charge": -0.69, "hydrogen_bonds_accepted": 2, "angle_from_the_leaving_atom": 166}]}, {"point": "the products' complex", "molecules": "C₆H₆ + SiH₃O₃F + 3 H₂O", "free_energy_at_25_C_kJ_per_mol": {"ωB97M-V": -100.6, "PBE0-D3(BJ)": -93.3, "r²SCAN-D4": -103.2, "LC-ωPBE-D3(BJ)": -94.6, "ωB97M-V in C-PCM": -94.1}, "energy_without_thermal_terms_by_ωB97M-V_kJ_per_mol": -158.8, "centre": "Si2", "centre's_charge": 2.0, "centre's_neighbours": [{"atoms": "Si2–C5", "group": "CH(C)(C), which leaves", "length_ang": 3.773, "bond_order": 0, "charge": -0.18}, {"atoms": "Si2–O1", "group": "OH", "length_ang": 1.623, "bond_order": 0.76, "charge": -0.91, "hydrogen_bonds_accepted": 1}, {"atoms": "Si2–O3", "group": "OH", "length_ang": 1.609, "bond_order": 0.81, "charge": -0.94, "hydrogen_bonds_accepted": 0}, {"atoms": "Si2–O4", "group": "OH", "length_ang": 1.629, "bond_order": 0.76, "charge": -0.9, "hydrogen_bonds_accepted": 0}, {"atoms": "Si2–F11", "group": "F", "length_ang": 1.616, "bond_order": 0.61, "charge": -0.59, "hydrogen_bonds_accepted": 0}]}], "barrier": {"at_25_C_kJ_per_mol": {"ωB97M-V": 126.1, "PBE0-D3(BJ)": 124.7, "r²SCAN-D4": 109.0, "LC-ωPBE-D3(BJ)": 129.2, "ωB97M-V in C-PCM": 133.7}, "range_over_the_methods_kJ_per_mol": 24.7, "that_range_as_percent_of_ωB97M-V's_barrier": 20, "by_ωB97M-V_it_runs": "from the separate reactants to saddle 1", "its_parts_by_ωB97M-V_kJ_per_mol": {"energy_in_a_vacuum": 94.2, "the_continuum": -16.9, "zero_point_energy": -2.2, "thermal_enthalpy": 0.5, "minus_T_times_entropy": 50.5}, "the_same_rise_by_the_structures'_B3LYP-D4_kJ_per_mol": 111.0}, "rates": [{"celsius": 25, "barrier_by_ωB97M-V_kJ_per_mol": 126.1, "log10_of_the_rate_per_second_with_1_mol_per_L_of_etchant": {"ωB97M-V": -9.3, "PBE0-D3(BJ)": -9.0, "r²SCAN-D4": -6.3, "LC-ωPBE-D3(BJ)": -9.8, "ωB97M-V in C-PCM": -10.6}, "log10_of_the_dilute_rate_constant_from_the_separate_reactants_by_ωB97M-V_L_per_mol_s": -9.3}, {"celsius": 80, "barrier_by_ωB97M-V_kJ_per_mol": 136.2, "log10_of_the_rate_per_second_with_1_mol_per_L_of_etchant": {"ωB97M-V": -7.3, "PBE0-D3(BJ)": -7.1, "r²SCAN-D4": -4.8, "LC-ωPBE-D3(BJ)": -7.8, "ωB97M-V in C-PCM": -8.4}}], "net_reaction": {"about": "That bond's reaction with the neutral reagent, between separate molecules in the continuum with no explicit water, each at 1 mol/L but for water, which is pure. Against eight measured equilibria, ωB97M-V's net reactions are 28 kJ/mol (109%) too favourable for the four in which HF replaces a borate's OH, and 6 (47%) off on average for the rest. Against the NBS tables (Wagman et al., J. Phys. Chem. Ref. Data 11, Suppl. 2, 1982), ωB97M-V in SMD hydrates a lone HF 14 kJ/mol (43%) too weakly, and a water 4 kJ/mol (16%) too strongly, which by itself makes the side with HF too high.", "smiles": "F + O[Si](O)(O)c1ccccc1 >> O[Si](O)(O)F + c1ccccc1", "free_energy_at_25_C_kJ_per_mol": {"ωB97M-V": -144.7, "PBE0-D3(BJ)": -136.5, "r²SCAN-D4": -148.8, "LC-ωPBE-D3(BJ)": -138.0, "CCSD(T)": -144.8, "ωB97M-V in C-PCM": -145.5}, "energy_without_thermal_terms_by_ωB97M-V_kJ_per_mol": -137.4}, "other_saddles_or_held_points": {"about": "These are the structures' own B3LYP-D4 energies, with no thermal terms, above the reactants' complex. None is on the paths above.", "list": [{"between": ["the reactants' complex", "an adduct"], "is_a_saddle": true, "energy_kJ_per_mol": 43.4, "changing_bonds_ang": ["Si–F 2.15", "F–H 1.32", "O–H 1.07"]}, {"between": ["the reactants' complex", "an adduct"], "is_a_saddle": true, "energy_kJ_per_mol": 65.2, "changing_bonds_ang": ["O–H 1.58", "Si–F 1.92", "F–H 1.50", "O–H 1.02", "O–H 1.23", "O–H 1.19"]}, {"between": ["the reactants' complex", "an adduct"], "is_a_saddle": true, "energy_kJ_per_mol": 81.0, "changing_bonds_ang": ["Si–O 2.24"]}, {"between": ["the products' complex", "an adduct"], "is_a_saddle": true, "energy_kJ_per_mol": 127.8, "changing_bonds_ang": ["Si–C 2.12", "C–H 1.35", "O–H 1.29"]}, {"between": ["the products' complex", "an adduct"], "is_a_saddle": true, "energy_kJ_per_mol": 139.8, "changing_bonds_ang": ["Si–C 2.13", "C–H 1.42"]}]}, "starts_in_the_search": 5963, "series": ["Si(OH)₃ bound to an organic group, in which what changes is the group that leaves", "Si(OH)₃–C₆H₅ with each etchant"], "structures_ang": {"the separate cluster": ["O -1.765 0.287 -2.382", "Si -1.561 -0.542 -0.974", "O -2.835 -0.345 0.047", "O -1.460 -2.078 -1.557", "C -0.055 -0.024 -0.033", "C -0.125 0.541 1.256", "C 1.036 0.928 1.933", "C 2.288 0.757 1.332", "C 2.377 0.198 0.052", "C 1.216 -0.189 -0.623", "H -1.804 1.254 -2.338", "H -3.729 -0.534 -0.276", "H -1.303 -2.795 -0.925", "H -1.095 0.679 1.738", "H 0.964 1.365 2.932", "H 3.195 1.060 1.861", "H 3.353 0.062 -0.420", "H 1.304 -0.625 -1.622"], "the reactants' complex": ["O -2.370 1.984 2.183", "Si -1.762 0.719 1.320", "O -1.663 -0.447 2.452", "O -2.788 0.329 0.077", "C -0.137 1.078 0.504", "C 1.061 0.942 1.234", "C 2.296 1.249 0.653", "C 2.354 1.697 -0.673", "C 1.175 1.831 -1.415", "C -0.057 1.526 -0.831", "F -0.541 -2.676 1.721", "O -1.859 -1.346 -1.909", "O -0.046 -2.738 -0.572", "O 2.349 -1.673 -1.061", "H -2.505 2.828 1.725", "H -1.242 -1.311 2.197", "H -3.730 0.202 0.267", "H 1.034 0.591 2.269", "H 3.215 1.141 1.236", "H 3.318 1.938 -1.128", "H 1.217 2.178 -2.451", "H -0.969 1.642 -1.422", "H -0.297 -2.695 0.596", "H -2.229 -0.711 -1.252", "H -1.432 -0.791 -2.581", "H -0.717 -2.199 -1.090", "H 0.850 -2.327 -0.739", "H 2.417 -0.782 -0.677", "H 3.057 -2.181 -0.632"], "saddle 1": ["O -0.919 -0.291 -2.120", "Si -1.050 0.627 -0.786", "O -0.729 2.174 -1.160", "O -2.513 0.657 -0.085", "C 0.263 -0.003 0.499", "C 1.559 -0.208 -0.075", "C 2.704 0.267 0.550", "C 2.590 0.956 1.767", "C 1.341 1.160 2.374", "C 0.195 0.685 1.753", "F -0.920 -2.310 0.711", "O -3.456 -1.639 0.915", "O 1.735 2.795 -2.030", "O -1.043 -2.950 -1.841", "H -0.995 -1.285 -2.078", "H 0.173 2.403 -1.510", "H -2.925 -0.171 0.286", "H 1.640 -0.750 -1.020", "H 3.687 0.104 0.104", "H 3.492 1.334 2.256", "H 1.277 1.685 3.329", "H -0.780 0.834 2.223", "H -0.353 -1.099 0.567", "H -2.545 -2.026 0.950", "H -3.737 -1.557 1.839", "H 2.370 2.243 -1.544", "H 1.878 2.567 -2.963", "H -1.913 -3.320 -2.057", "H -1.025 -2.879 -0.854"], "intermediate 1": ["O 0.154 0.757 1.921", "Si -0.396 1.166 0.469", "O 0.553 2.227 -0.269", "O -1.928 1.508 0.277", "C -0.195 -0.751 -0.612", "C -0.651 -0.307 -1.884", "C 0.268 0.027 -2.873", "C 1.639 -0.123 -2.624", "C 2.106 -0.622 -1.400", "C 1.197 -0.960 -0.403", "F -3.763 0.066 0.708", "O -0.809 -1.279 3.220", "O 3.155 2.194 0.163", "O -2.863 -2.142 1.705", "H -0.241 -0.012 2.450", "H 1.542 2.224 -0.110", "H -2.768 0.841 0.485", "H -1.723 -0.206 -2.063", "H -0.076 0.396 -3.841", "H 2.358 0.144 -3.403", "H 3.177 -0.754 -1.234", "H 1.542 -1.357 0.553", "H -0.911 -1.218 0.076", "H -1.183 -1.046 4.083", "H -1.574 -1.628 2.683", "H 3.629 1.779 -0.575", "H 3.546 3.079 0.245", "H -3.230 -1.312 1.285", "H -2.555 -2.689 0.967"], "saddle 2": ["O -0.477 0.593 -1.274", "Si 0.104 0.093 0.133", "O 1.086 -1.173 0.065", "O 0.290 1.131 1.373", "C -1.683 -0.868 0.976", "C -2.560 0.252 1.036", "C -3.548 0.413 0.072", "C -3.709 -0.559 -0.924", "C -2.897 -1.703 -0.964", "C -1.904 -1.873 -0.008", "F 2.147 1.575 -0.348", "O 1.264 1.955 -2.701", "O 4.232 0.808 0.956", "O 2.972 -1.402 1.854", "H 0.108 1.119 -1.902", "H 1.796 -1.306 0.773", "H 1.071 1.691 1.172", "H -2.433 0.991 1.829", "H -4.204 1.285 0.097", "H -4.487 -0.429 -1.680", "H -3.053 -2.458 -1.737", "H -1.270 -2.762 -0.017", "H -1.095 -1.123 1.866", "H 1.011 2.880 -2.845", "H 1.763 1.942 -1.833", "H 3.465 1.130 0.399", "H 4.952 0.639 0.331", "H 3.513 -2.198 1.737", "H 3.547 -0.642 1.565"], "the products' complex": ["O 0.444 -1.517 -1.068", "Si 0.606 -0.248 -2.066", "O 1.897 0.635 -1.687", "O -0.751 0.634 -2.241", "C 0.199 1.055 1.452", "C -0.075 2.259 0.795", "C -1.376 2.537 0.355", "C -2.403 1.608 0.575", "C -2.127 0.405 1.237", "C -0.827 0.129 1.672", "F 0.817 -0.813 -3.565", "O -1.939 -2.583 -0.661", "O 3.557 0.013 0.269", "O 2.033 -2.082 1.114", "H -0.461 -1.928 -0.939", "H 1.214 0.836 1.789", "H -1.065 1.167 -1.490", "H 0.726 2.982 0.619", "H -1.591 3.478 -0.158", "H -3.417 1.824 0.231", "H -2.929 -0.317 1.414", "H -0.610 -0.813 2.182", "H 1.407 -1.921 0.370", "H -2.525 -1.901 -0.292", "H -2.378 -2.870 -1.478", "H 2.536 0.386 -0.954", "H 4.406 -0.321 -0.059", "H 3.104 -0.772 0.672", "H 1.530 -1.860 1.913"]}, "run_times": ["search by a learned potential (OrbMol-v2) plus a model of solvation (29 atoms): 731 s on 32 vCPUs (AMD EPYC).", "convergence of saddles, with the descents to their ends, by B3LYP-D4 in C-PCM water, in PySCF, 11 runs (29 atoms): 119 to 933 s each on 8 vCPUs (AMD EPYC, Intel Xeon).", "relaxation of the lowest candidates by B3LYP-D4 in C-PCM water, in PySCF, 5 runs (29 atoms): 44 to 676 s each on 8 vCPUs (AMD EPYC, Intel Xeon).", "vibrations by B3LYP-D4 in C-PCM water, in PySCF, 5 runs (29 atoms): 506 to 720 s each on 32 vCPUs (AMD EPYC, Intel Xeon).", "def2-TZVPD single points in PySCF, in four functionals in SMD water, and in ωB97M-V also in C-PCM and a vacuum, 7 runs (29 atoms): 589 to 798 s each on 8 vCPUs (AMD EPYC, Intel Xeon).", "search by a learned potential (OrbMol-v2) plus a model of solvation, 3 runs (11 to 18 atoms): 26 to 238 s each on 16 vCPUs (AMD EPYC).", "relaxation of the lowest candidates by B3LYP-D4 in C-PCM water, in PySCF, 5 runs (2 to 18 atoms): 12 to 396 s each on 4 vCPUs (AMD EPYC).", "vibrations by B3LYP-D4 in C-PCM water, in PySCF (18 atoms): 297 s on 16 vCPUs (AMD EPYC).", "vibrations by B3LYP-D4 in C-PCM water, in PySCF, 4 runs (2 to 12 atoms): 7 to 130 s each on 4 vCPUs (AMD EPYC).", "search by a learned potential (OrbMol-v2) plus a model of solvation, 2 runs (2 to 8 atoms): 11 to 142 s each on 4 vCPUs (AMD EPYC).", "def2-TZVPD single points in PySCF, in four functionals in SMD water, and in ωB97M-V also in C-PCM and a vacuum, 5 runs (2 to 18 atoms): 11 to 479 s each on 4 vCPUs (AMD EPYC)."]}